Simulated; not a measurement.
{"formula": "Sr3As4", "space_group": "Fdd2", "property": "second-order optical susceptibility", "method": {"name": "r²SCAN perturbation theory to third order, for the electrons at low frequency with the ions held, on the structure from r²SCAN+rVV10", "program": "The DFT code, with our own scripts for the figures over directions", "known_error": "In our tests on CdTe, ZnGeP₂, GaAs and ZnO, whose gaps in r²SCAN are under 1.5 eV, the largest entries were 1.2, 1.2, 1.35 and 3.2 times those measured with infrared light (ZnO's by Zu et al., arXiv:2304.14532), and a smaller entry was far rougher."}, "notes": ["The response has local fields but no excitons, and keeps r²SCAN's own gap, which is about 0.9 eV on its k-mesh, though a mesh can miss the band edges.", "d is half of χ⁽²⁾, in Voigt's notation with x, y and z along a, b and c. Symmetry, and Kleinman's at low frequency, gives the entries that aren't listed, and all change sign in the inverted crystal.", "A powder's d is Kurtz and Perry's root mean square over orientations, which ignores phase matching. The largest d is a size, without its sign."], "caution": "The crystal's structure or ground state is in some doubt; see the notes after the results.", "values": {"powder_d_pm_per_V": 31.7, "largest_d_with_pump_and_harmonic_polarised_alike_pm_per_V": 45.1, "light_polarised_for_that_d": "at θ = 49° from z and φ = 0° from x", "d_pm_per_V": {"d31": 34.2, "d33": 23.9, "d32": 19.8}, "refractive_indices_for_light_polarised": {"along a": 3.419, "along b": 2.997, "along c": 2.903}, "miller_ratio_pm_per_V": 0.048}, "structure": {"cell": {"a": 14.845, "b": 17.854, "c": 5.975}, "sites": [["Sr", "8a", 0, 0, 0], ["Sr", "16b", 0.002, 0.1672, 0.4745], ["As", "16b", 0.0859, 0.3299, 0.4811], ["As", "16b", 0.0859, 0.4978, 0.001]], "relaxed_in": "r²SCAN+rVV10", "starting_structure": "a measured one from the Crystallography Open Database"}, "ground_state": {"method": "r²SCAN+rVV10", "program": "dft", "energy_above_hull_meV_per_atom": 0, "magnetic_order": "none"}, "notes_on_the_results": {"notes": ["Miller's ratio is the powder's d over the cube of the mean linear susceptibility. The run bounds its own numerical error at 0.08 pm/V in an entry of d.", "The remaining notes are on the crystal's structure and ground state.", "At its size, the gap in r²SCAN+rVV10 is typically 20 to 40% too narrow, by our tests, and can be under half the real one."]}, "run_times": {"this_property": ["r²SCAN DFPT Raman tensors and χ⁽²⁾ with their ground state (14 atoms, 24 k-points, 192-point k-mesh for the density and further k-points of its own for the field's response): 15 min on 16 vCPUs (Intel Xeon)."]}}